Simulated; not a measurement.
{"material": "Cr₃Ga on 6H-SiC(000-1)", "family": "contacts to silicon carbide", "design": {"semiconductor": "6H-SiC", "face": "(000-1)", "contact": "Cr3Ga"}, "name": "Cr₃Ga on 6H-SiC(000-1)", "semiconductor": "6H-SiC", "semiconductor_face": "(000-1)", "contact": "Cr3Ga", "contact_structure": "relaxed from COD 1524415", "contact_space_group": "Pm-3n", "spin": "none, so any magnetic order is left out", "terminating_element": null, "segregated_element": null, "method": "Periodic cells of alternating semiconductor and contact, each with two interfaces and its own orientation of the contact, which takes the strain. The learned potential PET-MAD chose each cell's endings and arrangement. Our DFT code then relaxed all but the semiconductor's middle in r²SCAN (PAW, 480 eV). A barrier joins r²SCAN's Fermi level to the bulk's HSE06 band edges through the electrostatic potential in that middle, with spin–orbit coupling in the valence edge. It is the named face's, and the interface energy is the mean of that face's and the opposite one's. The interface energy is against the bulk semiconductor and the strained contact, whose strain energy is the learned potential's, at the chemical potentials given, which are in the middle of any range that is left free, and against the pure element for any added atoms. That with no reservoir has each cell at the potentials that favour it least, of those that the two crystals allow. A relaxation has settled once its forces are under 0.12 eV/Å and the next step promises under 0.03 eV, or once they are under 0.35 eV/Å and two steps have gained under 0.03 eV.", "check_against_measurements": {"summary": "This method failed its comparison with measurements on such contacts. Against 8 published barriers of cleanly laid or reacted contacts on bare 6H-SiC, it was 0.39 eV off (root mean square), and 0.18 eV too high on average. Seven more, on oxygen-covered 3C-SiC, were 0.71 eV too low. Over all 15, the difference between two contacts was 0.51 eV off, which is worse than the 0.41 eV of predicting none, and had the right sign in only 12 of 23 pairs that differ by 0.2 eV or more. Most compounds, and interface energies, are unchecked. The calculated gaps are 0.11 to 0.14 eV under the measured ones in Hara's thesis (Kyoto University). So these values are this method's, and aren't known to be a real contact's.", "properties": {}}, "notes": ["with one cell, the barrier is that of the arrangement found, and another search could give a different one", "on this polar face the barrier is rough, as the potential's slope in the semiconductor's middle is followed in a straight line to the face", "every interface is clean and at 0 K; the search lets the outer 3 to 4 Å of each crystal mix, which for a reactive metal can take up most or all of the contact, as that may be only 11 Å thick", "the search is short and can miss the lowest arrangement, and the barriers have no image lowering or band bending", "the k-mesh is shifted to leave out the zone's centre, so states at a band's very edge aren't sampled; a negative barrier means that the Fermi level lies in the band, and its size is rough", "VASP supplied the band edges' small steps from the k-mesh to the true extrema, and the spin–orbit shift", "the search could add or remove outer atoms, so the element that meets the contact needn't be the one that usually ends this face"], "electron_barrier_eV": 1.17, "hole_barrier_eV": 1.74, "hse06_band_gap_eV": 2.91, "interface_energy_J_per_m2": 2.41, "interface_energy_with_no_reservoir_J_per_m2": 2.86, "values_are": "means over the cells", "cells_without_a_result": 0, "barrier_standard_error_eV": 0.27, "barrier_standard_error_is": "from the 0.27 eV by which such a contact's cells usually scatter", "chemical_potentials_against_the_elements_eV": {"Si": -0.36, "C": -0.36, "Cr": -0.03, "Ga": -0.1}, "cells": [{"contact_face": "(111)", "contact_strains_percent": [-4.4, -4.4], "area_angstrom2": 32.8, "formula": "C32Cr29Ga9Si37", "electron_barrier_eV": 1.17, "hole_barrier_eV": 1.74, "interface_energy_J_per_m2": 2.41, "rough_electron_barrier_at_the_opposite_face_eV": 0.94, "k_mesh": [6, 6, 1], "largest_force_eV_per_angstrom": 0.09, "relaxation_settled": true, "thickest_mixed_layer_angstrom": 0.0, "contact_atoms": 38, "contact_atoms_over_3.6_angstrom_from_the_semiconductors": 25, "structure_from_the_learned_potential": {"lattice_angstrom": [[6.153, 0.0, 0.0], [3.077, 5.329, 0.0], [1.632, 0.627, 35.462]], "species": ["Cr", "Cr", "Cr", "Ga", "Cr", "Cr", "Cr", "Ga", "Cr", "Cr", "Si", "Si", "Si", "Si", "C", "C", "C", "C", "Si", "Si", "Si", "Si", "C", "C", "C", "C", "Si", "Si", "Si", "Si", "C", "C", "C", "C", "Si", "Si", "Si", "Si", "C", "C", "C", "C", "Si", "Si", "Si", "Si", "C", "C", "C", "C", "Si", "Si", "Si", "Si", "C", "C", "C", "C", "Si", "Si", "Si", "Si", "C", "C", "C", "C", "Si", "Si", "Si", "Si", "C", "C", "C", "C", "Si", "Si", "Si", "Si", "Si", "Cr", "Cr", "Cr", "Ga", "Cr", "Cr", "Cr", "Ga", "Cr", "Cr", "Cr", "Ga", "Cr", "Cr", "Cr", "Ga", "Cr", "Cr", "Cr", "Ga", "Cr", "Cr", "Cr", "Ga", "Cr", "Cr", "Cr", "Ga"], "cartesian_positions_angstrom": [[2.286, 1.603, -14.731], [5.318, 4.251, -14.613], [4.437, 0.238, -14.585], [6.162, 1.91, -13.917], [3.859, 2.562, -13.276], [7.61, 3.798, -13.175], [3.553, 4.937, -13.044], [2.679, 0.467, -12.625], [5.762, 3.412, -11.998], [4.943, 0.891, -11.981], [7.702, 4.353, -10.461], [3.149, 1.797, -10.414], [4.483, 4.539, -10.416], [6.223, 1.775, -10.28], [6.1, 3.587, -9.792], [4.647, 0.842, -9.773], [3.056, 3.538, -9.731], [1.605, 0.932, -9.712], [6.128, 3.567, -7.893], [4.626, 0.872, -7.882], [3.067, 3.549, -7.859], [1.56, 0.902, -7.841], [4.609, 2.655, -7.263], [3.09, 5.329, -7.252], [7.672, 2.68, -7.248], [6.164, 5.329, -7.246], [0.004, 0.001, -5.35], [1.532, 2.671, -5.349], [6.159, 5.328, -5.347], [4.616, 2.662, -5.355], [4.619, 0.887, -4.722], [6.149, 3.553, -4.72], [1.541, 0.891, -4.725], [3.077, 3.552, -4.726], [4.615, 0.888, -2.831], [6.153, 3.553, -2.831], [1.538, 0.888, -2.831], [3.077, 3.553, -2.831], [3.077, 1.776, -2.204], [4.615, 4.441, -2.204], [6.153, 1.776, -2.204], [7.692, 4.441, -2.204], [3.077, 1.776, -0.317], [4.615, 4.441, -0.317], [6.153, 1.776, -0.317], [7.692, 4.441, -0.317], [0.0, 0.0, 0.307], [1.538, 2.664, 0.307], [6.153, 5.329, 0.307], [4.615, 2.664, 0.307], [0.0, 0.0, 2.2], [1.538, 2.664, 2.2], [6.153, 5.329, 2.2], [4.615, 2.664, 2.2], [3.077, 1.776, 2.831], [4.615, 4.441, 2.831], [6.153, 1.776, 2.831], [7.692, 4.441, 2.831], [3.089, 1.782, 4.724], [4.615, 4.439, 4.696], [6.153, 1.759, 4.724], [7.679, 4.446, 4.724], [4.615, 0.886, 5.402], [6.131, 3.537, 5.332], [1.561, 0.873, 5.332], [3.076, 3.576, 5.332], [6.101, 3.512, 7.206], [3.07, 3.614, 7.207], [1.596, 0.858, 7.207], [4.614, 0.885, 7.335], [1.538, 2.66, 7.708], [4.516, 2.684, 7.908], [6.184, 5.229, 7.908], [0.067, 0.072, 7.908], [7.692, 2.664, 9.522], [4.162, 2.938, 9.828], [0.472, 0.259, 9.828], [6.147, 4.791, 9.829], [4.618, 0.886, 10.894], [2.269, 1.28, 11.228], [2.379, 3.982, 11.228], [6.134, 2.724, 11.229], [4.619, 4.438, 12.094], [6.947, 4.88, 12.715], [6.148, 0.901, 12.717], [3.842, 2.198, 12.719], [1.544, 2.66, 13.292], [5.395, 3.117, 14.065], [3.092, 4.423, 14.067], [2.295, 0.438, 14.067], [4.62, 0.882, 14.734], [0.79, 1.356, 15.397], [3.048, 2.656, 15.398], [6.946, 3.962, 15.399], [4.622, 4.435, 16.088], [8.456, 4.896, 16.764], [5.376, 2.198, 16.769], [3.105, 0.882, 16.771], [1.544, 2.662, 17.451], [3.871, 3.124, 18.124], [6.128, 4.429, 18.131], [0.79, 0.414, 18.119], [4.635, 0.868, 18.783], [2.32, 1.339, 19.465], [2.289, 3.964, 19.523], [6.187, 2.667, 19.51], [4.61, 4.471, 20.174]]}, "structure_relaxed_in_r2scan": {"lattice_angstrom": [[6.153, 0.0, 0.0], [3.077, 5.329, 0.0], [1.661, 0.597, 35.471]], "species": ["Cr", "Cr", "Cr", "Ga", "Cr", "Cr", "Cr", "Ga", "Cr", "Cr", "Si", "Si", "Si", "Si", "C", "C", "C", "C", "Si", "Si", "Si", "Si", "C", "C", "C", "C", "Si", "Si", "Si", "Si", "C", "C", "C", "C", "Si", "Si", "Si", "Si", "C", "C", "C", "C", "Si", "Si", "Si", "Si", "C", "C", "C", "C", "Si", "Si", "Si", "Si", "C", "C", "C", "C", "Si", "Si", "Si", "Si", "C", "C", "C", "C", "Si", "Si", "Si", "Si", "C", "C", "C", "C", "Si", "Si", "Si", "Si", "Si", "Cr", "Cr", "Cr", "Ga", "Cr", "Cr", "Cr", "Ga", "Cr", "Cr", "Cr", "Ga", "Cr", "Cr", "Cr", "Ga", "Cr", "Cr", "Cr", "Ga", "Cr", "Cr", "Cr", "Ga", "Cr", "Cr", "Cr", "Ga"], "cartesian_positions_angstrom": [[2.254, 1.649, -14.706], [5.289, 4.282, -14.609], [4.421, 0.262, -14.584], [6.084, 1.963, -13.894], [3.77, 2.615, -13.244], [7.559, 3.821, -13.216], [3.553, 5.007, -13.04], [2.698, 0.474, -12.647], [5.776, 3.45, -11.946], [4.958, 0.794, -11.954], [7.698, 4.33, -10.449], [3.155, 1.806, -10.428], [4.43, 4.566, -10.452], [6.239, 1.762, -10.302], [6.074, 3.579, -9.802], [4.656, 0.831, -9.781], [3.055, 3.534, -9.713], [1.615, 0.934, -9.711], [6.124, 3.561, -7.9], [4.634, 0.865, -7.889], [3.068, 3.543, -7.851], [1.566, 0.901, -7.845], [4.612, 2.646, -7.257], [3.096, 5.326, -7.245], [7.67, 2.678, -7.242], [6.17, 5.324, -7.244], [0.006, -0.0, -5.351], [1.53, 2.67, -5.35], [6.161, 5.326, -5.351], [4.617, 2.658, -5.356], [4.619, 0.885, -4.718], [6.149, 3.552, -4.716], [1.544, 0.89, -4.722], [3.078, 3.55, -4.723], [4.615, 0.888, -2.831], [6.153, 3.553, -2.831], [1.538, 0.888, -2.831], [3.077, 3.553, -2.831], [3.077, 1.776, -2.204], [4.615, 4.441, -2.204], [6.153, 1.776, -2.204], [7.692, 4.441, -2.204], [3.077, 1.776, -0.317], [4.615, 4.441, -0.317], [6.153, 1.776, -0.317], [7.692, 4.441, -0.317], [0.0, 0.0, 0.307], [1.538, 2.664, 0.307], [6.153, 5.329, 0.307], [4.615, 2.664, 0.307], [0.0, 0.0, 2.2], [1.538, 2.664, 2.2], [6.153, 5.329, 2.2], [4.615, 2.664, 2.2], [3.077, 1.776, 2.831], [4.615, 4.441, 2.831], [6.153, 1.776, 2.831], [7.692, 4.441, 2.831], [3.09, 1.784, 4.728], [4.616, 4.441, 4.701], [6.155, 1.761, 4.729], [7.679, 4.448, 4.728], [4.616, 0.888, 5.394], [6.131, 3.536, 5.331], [1.564, 0.876, 5.331], [3.075, 3.58, 5.331], [6.105, 3.513, 7.213], [3.069, 3.615, 7.212], [1.598, 0.864, 7.212], [4.616, 0.888, 7.328], [1.54, 2.664, 7.718], [4.515, 2.684, 7.908], [6.188, 5.231, 7.909], [0.069, 0.077, 7.909], [7.695, 2.664, 9.531], [4.127, 2.909, 9.833], [0.459, 0.303, 9.833], [6.188, 4.781, 9.834], [4.617, 0.888, 10.909], [2.304, 1.28, 11.197], [2.356, 4.019, 11.197], [6.114, 2.694, 11.193], [4.616, 4.439, 12.036], [6.93, 4.882, 12.72], [6.15, 0.891, 12.726], [3.845, 2.212, 12.724], [1.54, 2.663, 13.256], [5.404, 3.132, 14.044], [3.092, 4.409, 14.043], [2.273, 0.447, 14.045], [4.615, 0.883, 14.718], [0.778, 1.366, 15.386], [3.041, 2.644, 15.39], [6.951, 3.966, 15.39], [4.613, 4.437, 16.073], [8.445, 4.91, 16.765], [5.364, 2.193, 16.772], [3.107, 0.885, 16.765], [1.538, 2.662, 17.448], [3.868, 3.124, 18.131], [6.121, 4.429, 18.132], [0.783, 0.412, 18.127], [4.618, 0.868, 18.807], [2.29, 1.359, 19.49], [2.285, 3.958, 19.522], [6.177, 2.674, 19.509], [4.616, 4.48, 20.189]]}}], "notes_on_the_results": {"notes": ["the search could add or remove atoms at the chemical potentials given, as if from a reservoir, and the interface energy includes what that gained; had the two crystals been their only source, with pure elements left over, the same cells would give 2.86 J/m², or less if those elements reacted in turn"]}, "run_times": ["structure search with the learned potential PET-MAD (107 atoms): 591 s on 16 vCPUs (AMD EPYC).", "r²SCAN relaxation in our DFT code (107 atoms): 280 s on 16 vCPUs (Intel Xeon).", "r²SCAN single point in our DFT code (107 atoms): 784 s on 16 vCPUs (Intel Xeon)."]}